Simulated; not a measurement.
{"formula": "PtO", "space_group": "P4_2/mmc", "property": "plasma frequency and Fermi velocity", "method": {"name": "r²SCAN", "program": "The DFT code and BoltzTraP2 26.3.1", "known_error": "In our tests on 28 metals, its plasma frequencies missed the measured ones by 13% in the median and were mostly too high, most of all in the magnets Fe and FeSn, at 1.7 and 2.6 times the measured."}, "notes": ["BoltzTraP2 interpolated the bands from 6208 irreducible k-points. The sums over the Fermi surface are at 300 K, without spin–orbit coupling. The plasma frequency is Drude's, unscreened. All electrons are taken to have one mean free path λ, which isn't calculated. Correlations that make electrons heavier are left out."], "caution": "Some of these results are doubtful; see the notes after them.", "values": {"plasma_frequency_eV": 0.94, "rms_fermi_velocity_1e5_m_per_s": 1.94, "resistivity_times_mean_free_path_1e-16_ohm_m2": 121, "lowest_plasma_frequency_eV": 0.65, "highest_plasma_frequency_eV": 1.05, "resistivity_times_mean_free_path_along_best_axis_1e-16_ohm_m2": 102, "resistivity_times_mean_free_path_along_worst_axis_1e-16_ohm_m2": 192}, "structure": {"cell": {"a": 3.125, "c": 5.276}, "sites": [["Pt", "2c", 0, 0.5, 0], ["O", "2e", 0, 0, 0.25]], "relaxed_in": "r²SCAN", "starting_structure": "a calculated one from the Materials Project"}, "ground_state": {"method": "r²SCAN", "program": "dft", "energy_above_hull_meV_per_atom": 106, "magnetic_order": "none"}, "notes_on_the_results": {"notes": ["The plasma frequency is 1.05 eV in the ab plane and 0.65 along c, with a root mean square of 0.94.", "The resistivity times λ is 102 × 10⁻¹⁶ Ω m² in the ab plane and 192 along c, with a harmonic mean of 121.", "In this method it has few carriers, whose number rests on a slight overlap of the bands, so these figures are only rough.", "The remaining notes are on the crystal's structure and ground state.", "The ground state's bands, in r²SCAN, touch or overlap only slightly, and that functional can close a real gap.", "Spin–orbit coupling takes the ground state's density of states at the Fermi level from 0.12 to 0.10 per eV per atom."]}, "run_times": {"this_property": ["r²SCAN single point with band energies, 7 runs (4 atoms, 810 k-points): from 6 s (bands at 147 k-points) to 10 s (bands at 858 k-points) on 4 vCPUs (AMD EPYC), summing to 53 s.", "r²SCAN single point with band energies, 3 runs (4 atoms, 810 k-points): from 10 s (bands at 2,277 k-points) to 11 s (bands at 3,104 k-points) on 16 vCPUs (AMD EPYC), summing to 32 s.", "BoltzTraP2, band interpolation and Boltzmann transport, 4 runs (4 atoms, 3 bands): from 3 s (147 irreducible k-points) to 50 s (2,277 irreducible k-points) on 4 vCPUs (AMD EPYC), summing to 65 s.", "BoltzTraP2, band interpolation and Boltzmann transport (4 atoms, 3 bands, 6,208 irreducible k-points): 2.5 min on 32 vCPUs (AMD EPYC).", "Together these used 97 vCPU-minutes."]}}